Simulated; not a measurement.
{"formula": "Ba2Ag3Zn4In", "space_group": "P-4m2", "property": "plasma frequency and Fermi velocity", "method": {"name": "r²SCAN", "program": "The DFT code and BoltzTraP2 26.3.1", "known_error": "In our tests on 28 metals, its plasma frequencies missed the measured ones by 13% in the median and were mostly too high, most of all in the magnets Fe and FeSn, at 1.7 and 2.6 times the measured."}, "notes": ["BoltzTraP2 interpolated the bands from 1440 irreducible k-points. The sums over the Fermi surface are at 300 K, without spin–orbit coupling. The plasma frequency is Drude's, unscreened. All electrons are taken to have one mean free path λ, which isn't calculated. Correlations that make electrons heavier are left out."], "structure": {"cell": {"a": 4.667, "c": 10.936}, "sites": [["Ba", "2g", 0, 0.5, 0.255], ["Ag", "1a", 0, 0, 0], ["Ag", "2g", 0, 0.5, 0.6196], ["Zn", "1c", 0.5, 0.5, 0.5], ["Zn", "1d", 0, 0, 0.5], ["Zn", "2g", 0, 0.5, 0.8671], ["In", "1b", 0.5, 0.5, 0]], "relaxed_in": "r²SCAN", "starting_structure": "a calculated one from the Alexandria database"}, "values": {"plasma_frequency_eV": 3.94, "rms_fermi_velocity_1e5_m_per_s": 4.93, "resistivity_times_mean_free_path_1e-16_ohm_m2": 18.0, "lowest_plasma_frequency_eV": 3.09, "highest_plasma_frequency_eV": 4.3, "resistivity_times_mean_free_path_along_best_axis_1e-16_ohm_m2": 14.9, "resistivity_times_mean_free_path_along_worst_axis_1e-16_ohm_m2": 30.7}, "ground_state": {"method": "r²SCAN", "program": "dft", "energy_above_hull_meV_per_atom": 67, "magnetic_order": "none"}, "notes_on_the_results": {"notes": ["The plasma frequency is 4.30 eV in the ab plane and 3.09 along c, with a root mean square of 3.94. On their own k-mesh, these sums have 0.58 states per eV and atom at the Fermi level.", "The resistivity times λ is 14.9 × 10⁻¹⁶ Ω m² in the ab plane and 30.7 along c, with a harmonic mean of 18.0."]}, "run_times": {"this_property": ["r²SCAN single point with band energies (10 atoms, 196 k-points, bands at 40 k-points): 25 s on 4 vCPUs (AMD EPYC).", "r²SCAN single point with band energies, 9 runs (10 atoms, 196 k-points): from 12 s (bands at 98 k-points) to 46 s (bands at 320 k-points) on 16 vCPUs (AMD EPYC), summing to 5.0 min.", "BoltzTraP2, band interpolation and Boltzmann transport, 5 runs (10 atoms, 8 bands): from 4 s (40 irreducible k-points) to 17 s (1,440 irreducible k-points) on 4 vCPUs (AMD EPYC), summing to 39 s.", "Together these used 84 vCPU-minutes."]}}